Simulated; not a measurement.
{"formula": "Sc2In4O9", "space_group": "P-3c1", "property": "Seebeck coefficient against doping and temperature", "of": {"carriers": "electrons"}, "method": {"name": "Boltzmann equation at a constant relaxation time, on r²SCAN's bands with spin–orbit coupling", "program": "The DFT code and BoltzTraP2 26.3.1", "known_error": "In our only tests with gaps over 1 eV in r²SCAN, on three oxides and TiCoSb, whose gaps reach 2.2 eV, it fell short of all 14 measured coefficients, typically by a third."}, "notes": ["BoltzTraP2 interpolated the bands from 82 k-points that symmetry leaves distinct, and misses further points near the edges by about 4 meV.", "Each mass is that of one parabolic band with as many electrons and the same conductivity or Seebeck coefficient.", "The values without an axis are for grains of all orientations side by side.", "While one sign of carrier conducts, the coefficient depends on how the relaxation time changes with energy, and not on its length. The second set of values has scattering in proportion to the density of states, which in doped crystals missed measurements by more, nearly always falling short, and sometimes had the wrong sign.", "The highest power factor is sought among the dopings of 10¹⁷ to 10²¹ per cm³ that give the coefficient the carriers' own sign, and leave the Fermi level within 0.5 eV of the gap.", "Doping only moves the Fermi level in the static crystal's bands, which is crude at 10²¹ per cm³. Phonon drag and polarons are left out, and whether the crystal can be so doped or so heated isn't calculated.", "The remaining notes are on the crystal's structure and ground state.", "The gap in r²SCAN is typically 20 to 30% too narrow, by our tests."], "caution": "Some of these results are doubtful; see the notes after them.", "values": {"net_doping_per_cm3": [1e+18, 1e+19, 1e+20, 1e+21], "seebeck_coefficient_microvolt_per_K": {"300 K": [-349, -164, -50, null], "600 K": [-440, -248, -92, null], "900 K": [-495, -300, -127, null]}, "seebeck_coefficient_with_scattering_by_density_of_states_microvolt_per_K": {"300 K": [-299, -124, -32, null], "600 K": [-389, -199, -61, null], "900 K": [-442, -249, -86, null]}, "seebeck_coefficient_by_axis_microvolt_per_K": {"a": {"300 K": [-349, -165, -47, null], "600 K": [-440, -247, -89, null], "900 K": [-494, -298, -125, null]}, "c": {"300 K": [-348, -163, -57, null], "600 K": [-441, -249, -99, null], "900 K": [-499, -304, -131, null]}}, "conductivity_over_relaxation_time_1e18_per_ohm_m_s": {"300 K": [0.085, 0.84, 7.7, null], "600 K": [0.082, 0.81, 7.7, null], "900 K": [0.079, 0.79, 7.5, null]}, "conductivity_over_relaxation_time_by_axis_1e18_per_ohm_m_s": {"a": {"300 K": [0.089, 0.88, 8.0, null], "600 K": [0.086, 0.85, 7.9, null], "900 K": [0.082, 0.82, 7.7, null]}, "c": {"300 K": [0.078, 0.77, 7.0, null], "600 K": [0.075, 0.74, 7.2, null], "900 K": [0.073, 0.73, 7.2, null]}}, "fermi_level_above_the_conduction_band_bottom_eV": {"300 K": [-0.04, 0.04, 0.23, null], "600 K": [-0.13, 0.0, 0.21, null], "900 K": [-0.25, -0.06, 0.2, null]}, "conductivity_mass_in_electron_masses": {"300 K": [0.33, 0.33, 0.37, null], "600 K": [0.34, 0.35, 0.37, null], "900 K": [0.36, 0.36, 0.37, null]}, "seebeck_mass_in_electron_masses": {"300 K": [0.32, 0.32, 0.36, null], "600 K": [0.33, 0.33, 0.35, null], "900 K": [0.34, 0.34, 0.35, null]}, "highest_power_factor_over_relaxation_time_1e10_W_per_m_K2_s": {"300 K": 2.3, "600 K": 6.8, "900 K": 12}, "doping_at_that_power_factor_per_cm3": {"300 K": 1e+19, "600 K": 6e+19, "900 K": 9e+19}, "seebeck_coefficient_at_that_power_factor_microvolt_per_K": {"300 K": -138, "600 K": -122, "900 K": -137}, "gap_of_these_bands_eV": 3.06}, "structure": {"cell": {"a": 5.441, "c": 14.524}, "sites": [["Sc", "4c", 0, 0, 0.1448], ["In", "4d", "1/3", "2/3", 0.0233], ["In", "4d", "1/3", "2/3", 0.3096], ["O", "6f", 0.2903, 0, 0.25], ["O", "12g", 0.0359, 0.3604, 0.9161]], "relaxed_in": "r²SCAN", "starting_structure": "a calculated one from the Alexandria database"}, "ground_state": {"method": "r²SCAN", "program": "dft", "energy_above_hull_meV_per_atom": 41, "magnetic_order": "none"}, "notes_on_the_results": {"notes": ["The bands have a gap of 3.06 eV, against a gap of 3.06 eV without spin–orbit coupling.", "Within 0.3 eV of their bottom, the conduction bands have minima at Γ (one valley).", "A null Seebeck coefficient at one doping is where the Fermi level would lie over 0.5 eV beyond the gap, which wasn't calculated."]}, "run_times": {"this_property": ["r²SCAN+SOC single point with band energies, 3 runs (30 atoms, 36 k-points): from 21 s (bands at 19 k-points) to 68 s (bands at 82 k-points) on 16 vCPUs (AMD EPYC), summing to 1.9 min.", "BoltzTraP2, band interpolation and Boltzmann transport (30 atoms, 22 bands, 82 irreducible k-points): 4 s on 4 vCPUs (Intel Xeon).", "BoltzTraP2, band interpolation and search for valleys (30 atoms, 22 bands, 82 irreducible k-points): 2 s on 4 vCPUs (Intel Xeon).", "Together these used 31 vCPU-minutes."]}}